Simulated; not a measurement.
{"material": "HfO2 with Y on 6.25% of the cation sites and compensating vacancies on 1.56% of the O sites, with the dopants filling adjacent cation planes in turn, normal to the polar phase's c axis, stress-free", "series": ["HfO2 with 2 Y on cation sites and 1 anion vacancy, in a cell of 32 formula units, stress-free: the dopants' arrangement changes", "HfO2 with 2 X on cation sites and 1 anion vacancy, in a cell of 32 formula units, with the dopants filling adjacent cation planes in turn, normal to the polar phase's c axis, stress-free: the element X changes", "HfO2 with 2n Y on cation sites and n anion vacancies, in a cell of 32 formula units, with the dopants filling adjacent cation planes in turn, normal to the polar phase's c axis, stress-free: the number n changes"], "method": "Plane-wave PAW DFT in our DFT code, with static nuclei, in a neutral periodic cell of 32 formula units, Hf30Y2O63. Structures were searched with the learned potential PET-MAD, which also proposed the steps, and relaxed on r²SCAN+rVV10's forces at the k-point (¼, ¼, ¼). Values in r²SCAN, PBEsol and LDA are each relaxed again in that functional, on its own lattice, and HSE06's are single points on the r²SCAN+rVV10 structures. Energies, gaps and charges are taken on four k-points that include Γ, after a search for lower electronic states, which also tries spin in the main method, and in the others if the gap is narrow. A gap is between the last filled and the first empty level there, a defect's included. The smooth cutoff is centred at 570 eV, or 510 eV in HSE06. The cell's edges are free and its angles held, but for the monoclinic phase's own. The polar phase's long axis is a, its polar and spacer layers alternate along b, and its polar axis is c. Space groups are those of the pure oxides. Each phase was tested for a plateau by relaxing its atoms further, towards 0.001 eV/Å, and then its cell if they moved, and any fall of over 0.5 meV per formula unit was kept. Coordinations are Hoppe's effective ones, with their weighted bond lengths. PET-MAD tried each compensating vacancy or guest anion on each site in turn, separately in each stress-free phase. The search for the tetragonal phase leans against forms in which Hf and Zr lose their eighth bond, and of two searches for a sevenfold phase, one that keeps it whole is preferred to one that half collapses. Two cells' levels are lined up by the mean electrostatic potential at their O atoms. There is no vibrational, surface or interface energy.", "known_errors": ["The checks against measurements give mean differences, for r²SCAN+rVV10 unless another method is named. Our marks were set beforehand. A value's is in brackets, and changes between compositions or stresses have to be within 50% of their size, with 80% going the right way.", "The polar phase's lattice constants, against measured ones of HfO2 with Ce, Y or Zr and of ZrO2: 0.6% off on 16 values (mark 1%). This met our marks.", "The HSE06 gap, against a film of Hf0.5Zr0.5O2: 6% too high on 1 value (mark 10%). This met our marks.", "The tetragonal phase's energy over the monoclinic's at 0 K, against the heats of that change in hot HfO2 and ZrO2: 28% too high on 2 values (mark 30%); the change is 98% off. This missed our marks.", "Whether the dopants with which one lab found a high remanent polarisation (Y, La, Sr, Ba, Nd, Sm and Er) favour polar over monoclinic HfO2, at 6.25%, more than those with a low one (Al, Ga, In, Mg, Co and Ni): 42 of 42 pairs go the right way. This met our marks. The order within either group wasn't tested.", "Which way HfO2's phases move with more Y, Sr, Ba, Mg or Ce, against experiment: 5 of 6 go the right way. This met our marks. The wrong one is Mg's.", "Other dopants weren't checked, nor the effects of vacancies or strain.", "VASP's r²SCAN+rVV10 differs by 6% on 23 energies (of 36 meV per formula unit on average).", "In undoped crystals, on 33 energies (of 47 meV per formula unit on average), the differences from the RPA are 6% for r²SCAN+rVV10, 33% for r²SCAN, 13% for PBEsol, 35% for LDA and 50% for HSE06.", "A doped cell's stress-free phases are searched twice, the second time harder. So a lower form may remain.", "Another quasi-random arrangement of the dopants changed 84 energies between phases by 24% on average, and 28 meV per formula unit at most."], "doubts": ["Some of these results are doubtful; see the notes after them."], "energy_over_the_polar_phase_meV_per_formula_unit": {"monoclinic (P2₁/c)": {"r²SCAN+rVV10": -35.0, "r²SCAN": -52.9, "PBEsol": -51.7, "LDA": -39.3, "HSE06": -63.0, "methods_agree_on_the_sign": "yes"}, "antipolar orthorhombic (Pbca)": {"r²SCAN+rVV10": -18.5, "r²SCAN": -15.2, "PBEsol": -15.6, "LDA": -17.2, "HSE06": -12.5, "methods_agree_on_the_sign": "yes"}, "tetragonal (P4₂/nmc)": {"r²SCAN+rVV10": 39.0, "r²SCAN": 40.5, "PBEsol": 36.2, "LDA": 26.2, "HSE06": 36.7, "methods_agree_on_the_sign": "yes"}, "non-polar orthorhombic (Pbcn)": {"r²SCAN+rVV10": 80.3, "r²SCAN": 39.4, "PBEsol": 77.4, "HSE06": 20.6, "methods_agree_on_the_sign": "yes among these, but there is no value in LDA"}}, "lowest_of_these": {"r²SCAN+rVV10": "monoclinic", "r²SCAN": "monoclinic", "PBEsol": "monoclinic", "LDA": "monoclinic", "HSE06": "monoclinic"}, "changes": {"from": "HfO2 with Y on 6.25% of the cation sites and compensating vacancies on 1.56% of the O sites, stress-free", "the polar phase's own energy, in meV per formula unit": {"r²SCAN+rVV10": 0.0, "r²SCAN": 0.7, "PBEsol": -0.4, "LDA": -1.3, "HSE06": 0.1, "methods_agree_on_the_sign": "too close to tell"}, "the monoclinic (P2₁/c) phase's energy over the polar phase's, in meV per formula unit": {"r²SCAN": -2.9, "PBEsol": -2.1, "LDA": -1.2, "HSE06": -4.1, "methods_agree_on_the_sign": "too close to tell"}, "the antipolar orthorhombic (Pbca) phase's energy over the polar phase's, in meV per formula unit": {"r²SCAN+rVV10": -4.1, "r²SCAN": -3.4, "PBEsol": -5.4, "LDA": -7.3, "HSE06": -3.7, "methods_agree_on_the_sign": "yes"}, "the tetragonal (P4₂/nmc) phase's energy over the polar phase's, in meV per formula unit": {"r²SCAN+rVV10": -1.8, "PBEsol": -1.3, "LDA": 0.6, "HSE06": -2.5, "methods_agree_on_the_sign": "too close to tell", "note": "The other case's record lists a doubt on this."}, "the non-polar orthorhombic (Pbcn) phase's energy over the polar phase's, in meV per formula unit": {"r²SCAN+rVV10": -9.1, "r²SCAN": -9.2, "PBEsol": -7.8, "HSE06": -9.3, "methods_agree_on_the_sign": "yes among these, but there is no value in LDA", "note": "The other case's record lists a doubt on this."}, "the polar phase's gap, in eV": {"r²SCAN+rVV10": -0.15, "r²SCAN": -0.13, "PBEsol": -0.1, "LDA": -0.11, "HSE06": -0.12, "methods_agree_on_the_sign": "yes"}, "the polar phase's last filled and first empty levels, in eV": {"HSE06": [0.0, -0.12]}}, "phases": {"polar orthorhombic (Pca2₁)": {"search": "PET-MAD relaxed 91 starts, of which 91 kept this phase, and r²SCAN+rVV10 refined 18.", "r²SCAN+rVV10": {"a_b_c_A": [5.24, 5.037, 5.069], "volume_per_cation_site_A3": 33.44, "by_element": {"Y": {"coordination": 5.9, "bond_A": 2.225, "bader_charge_e": 2.22}, "Hf": {"coordination": 6.7, "bond_A": 2.132, "bader_charge_e": 2.73}, "O": {"coordination": 3.4, "bond_A": 2.135, "bader_charge_e": -1.37}}, "mean_anion_shifts_from_fluorite_A": {"tetragonal_along_a": 0.338, "polar_along_c": 0.277, "antipolar_along_c": 0.277}, "rms_shift_from_the_pure_phase_A": 0.08}, "r²SCAN": {"a_b_c_A": [5.256, 5.048, 5.085]}, "PBEsol": {"a_b_c_A": [5.236, 5.035, 5.067]}, "LDA": {"a_b_c_A": [5.19, 4.995, 5.022]}, "gap_eV": {"r²SCAN+rVV10": 3.68, "r²SCAN": 3.78, "PBEsol": 3.32, "LDA": 3.27, "HSE06": 4.82}, "lowest_sites_found": [{"what": "anion vacancy", "bonded_sites": ["Hf", "Y", "Y"], "nearest_dopant_A": 2.0}]}, "monoclinic (P2₁/c)": {"search": "PET-MAD relaxed 91 starts, of which 91 kept this phase, and r²SCAN+rVV10 refined 10.", "r²SCAN+rVV10": {"a_b_c_A": [5.287, 5.122, 5.191], "angles_deg": [90.0, 90.0, 99.5], "volume_per_cation_site_A3": 34.67, "by_element": {"Y": {"coordination": 5.9, "bond_A": 2.207, "bader_charge_e": 2.21}, "Hf": {"coordination": 6.7, "bond_A": 2.127, "bader_charge_e": 2.72}, "O": {"coordination": 3.4, "bond_A": 2.132, "bader_charge_e": -1.37}}}, "r²SCAN": {"a_b_c_A": [5.314, 5.142, 5.192], "angles_deg": [90.0, 90.0, 99.6]}, "PBEsol": {"a_b_c_A": [5.292, 5.126, 5.187], "angles_deg": [90.0, 90.0, 99.8]}, "LDA": {"a_b_c_A": [5.238, 5.079, 5.15], "angles_deg": [90.0, 90.0, 99.8]}, "gap_eV": {"r²SCAN+rVV10": 4.03, "r²SCAN": 4.13, "PBEsol": 3.66, "LDA": 3.57, "HSE06": 5.18}, "last_filled_and_first_empty_levels'_shifts_from_the_polar_phase_eV": {"HSE06": [0.02, 0.38]}, "lowest_sites_found": [{"what": "anion vacancy", "bonded_sites": ["Hf", "Y", "Y"], "nearest_dopant_A": 2.1}]}, "antipolar orthorhombic (Pbca)": {"search": "PET-MAD relaxed 91 starts, of which 91 kept this phase, and r²SCAN+rVV10 refined 17.", "r²SCAN+rVV10": {"a_b_c_A": [5.23, 5.009, 5.074], "volume_per_cation_site_A3": 33.23, "by_element": {"Y": {"coordination": 5.9, "bond_A": 2.228, "bader_charge_e": 2.22}, "Hf": {"coordination": 6.8, "bond_A": 2.134, "bader_charge_e": 2.73}, "O": {"coordination": 3.4, "bond_A": 2.136, "bader_charge_e": -1.37}}}, "r²SCAN": {"a_b_c_A": [5.239, 5.025, 5.09]}, "PBEsol": {"a_b_c_A": [5.227, 5.009, 5.073]}, "LDA": {"a_b_c_A": [5.185, 4.967, 5.028]}, "gap_eV": {"r²SCAN+rVV10": 3.84, "r²SCAN": 3.95, "PBEsol": 3.48, "LDA": 3.42, "HSE06": 4.98}, "last_filled_and_first_empty_levels'_shifts_from_the_polar_phase_eV": {"HSE06": [-0.11, 0.06]}, "lowest_sites_found": [{"what": "anion vacancy", "bonded_sites": ["Hf", "Y", "Y"], "nearest_dopant_A": 2.0}]}, "tetragonal (P4₂/nmc)": {"search": "PET-MAD relaxed 107 starts, of which 104 kept this phase, and r²SCAN+rVV10 refined 18.", "r²SCAN+rVV10": {"a_b_c_A": [5.156, 5.076, 5.071], "volume_per_cation_site_A3": 33.18, "by_element": {"Y": {"coordination": 7.6, "bond_A": 2.317, "bader_charge_e": 2.26}, "Hf": {"coordination": 6.7, "bond_A": 2.137, "bader_charge_e": 2.74}, "O": {"coordination": 3.4, "bond_A": 2.146, "bader_charge_e": -1.38}}, "rms_shift_from_the_pure_phase_A": 0.19, "share_of_Hf_and_Zr_with_eight_bonds_of_those_that_vacancies_allow": 0.8}, "r²SCAN": {"a_b_c_A": [5.181, 5.082, 5.098]}, "PBEsol": {"a_b_c_A": [5.149, 5.074, 5.069]}, "LDA": {"a_b_c_A": [5.082, 5.029, 5.02]}, "gap_eV": {"r²SCAN+rVV10": 4.94, "r²SCAN": 4.89, "PBEsol": 4.41, "LDA": 4.28, "HSE06": 6.09}, "last_filled_and_first_empty_levels'_shifts_from_the_polar_phase_eV": {"HSE06": [-0.11, 1.16]}, "lowest_sites_found": [{"what": "anion vacancy", "bonded_sites": ["Hf", "Hf", "Hf", "Hf"], "nearest_dopant_A": 4.1}]}, "non-polar orthorhombic (Pbcn)": {"search": "PET-MAD relaxed 91 starts, of which 91 kept this phase, and r²SCAN+rVV10 refined 14.", "r²SCAN+rVV10": {"a_b_c_A": [5.648, 4.958, 5.197], "volume_per_cation_site_A3": 36.38, "by_element": {"Y": {"coordination": 5.0, "bond_A": 2.208, "bader_charge_e": 2.23}, "Hf": {"coordination": 5.8, "bond_A": 2.081, "bader_charge_e": 2.73}, "O": {"coordination": 2.9, "bond_A": 2.086, "bader_charge_e": -1.37}}}, "r²SCAN": {"a_b_c_A": [5.711, 4.944, 5.23]}, "PBEsol": {"a_b_c_A": [5.661, 4.953, 5.199]}, "gap_eV": {"r²SCAN+rVV10": 4.07, "r²SCAN": 4.11, "PBEsol": 3.75, "HSE06": 5.24}, "last_filled_and_first_empty_levels'_shifts_from_the_polar_phase_eV": {"HSE06": [-0.36, 0.07]}, "lowest_sites_found": [{"what": "anion vacancy", "bonded_sites": ["Hf", "Y", "Y"], "nearest_dopant_A": 2.0}]}}, "r²SCAN+rVV10_structure_of_the_polar_phase": {"cell_A": [[10.479, 0.0, 0.0], [0.0, 10.073, 0.0], [0.0, 0.0, 10.137]], "fractional_positions": {"Y": "0.0161 0.0138 0.0077; 0.7477 0.7409 0.0084", "Hf": "0.0171 0.0090 0.5005; 0.9848 0.2441 0.2514; 0.9843 0.2423 0.7508; 0.0144 0.5134 0.0004; 0.0185 0.5053 0.4954; 0.9849 0.7403 0.2534; 0.9897 0.7289 0.7310; 0.2358 0.0084 0.2521; 0.2330 0.0085 0.7505; 0.2661 0.2417 0.9987; 0.2666 0.2399 0.4998; 0.2343 0.5089 0.2478; 0.2345 0.5067 0.7515; 0.2678 0.7429 0.9998; 0.2703 0.7422 0.4986; 0.5190 0.0118 0.9973; 0.5175 0.0091 0.4995; 0.4833 0.2402 0.2502; 0.4833 0.2413 0.7477; 0.5119 0.5051 0.0019; 0.5174 0.5076 0.5015; 0.4838 0.7399 0.2501; 0.4832 0.7414 0.7494; 0.7360 0.0122 0.2486; 0.7339 0.0116 0.7471; 0.7658 0.2438 0.0004; 0.7670 0.2412 0.5009; 0.7332 0.5067 0.2526; 0.7340 0.5093 0.7538; 0.7648 0.7416 0.5014", "O": "0.1358 0.1483 0.1289; 0.1179 0.1450 0.3762; 0.1333 0.1430 0.6244; 0.1240 0.1537 0.8721; 0.0666 0.4127 0.1806; 0.1842 0.4082 0.4281; 0.0664 0.4115 0.6788; 0.1838 0.4148 0.9325; 0.1329 0.6472 0.1231; 0.1198 0.6438 0.3743; 0.1353 0.6422 0.6206; 0.1133 0.6495 0.8723; 0.0763 0.9063 0.1933; 0.1871 0.9121 0.4370; 0.0634 0.9101 0.6863; 0.1807 0.9034 0.9245; 0.3844 0.1047 0.1246; 0.3686 0.1049 0.3763; 0.3836 0.1048 0.6247; 0.3685 0.1031 0.8748; 0.3175 0.3403 0.1797; 0.4343 0.3390 0.4320; 0.3156 0.3400 0.6799; 0.4318 0.3397 0.9271; 0.3805 0.6042 0.1251; 0.3686 0.6042 0.3746; 0.3843 0.6049 0.6252; 0.3623 0.6072 0.8752; 0.3219 0.8413 0.1794; 0.4355 0.8404 0.4288; 0.3165 0.8394 0.6793; 0.4377 0.8400 0.9301; 0.6320 0.1444 0.1238; 0.6183 0.1444 0.3738; 0.6323 0.1457 0.6227; 0.6163 0.1529 0.8731; 0.5667 0.4045 0.1800; 0.6838 0.4096 0.4314; 0.5680 0.4103 0.6813; 0.6866 0.4159 0.9346; 0.6231 0.6349 0.1345; 0.6173 0.6461 0.3800; 0.6357 0.6447 0.6280; 0.6059 0.6361 0.8728; 0.5770 0.9022 0.1724; 0.6861 0.9104 0.4287; 0.5681 0.9093 0.6773; 0.6898 0.9255 0.9245; 0.8780 0.1173 0.1308; 0.8690 0.1041 0.3773; 0.8845 0.1069 0.6245; 0.8650 0.1110 0.8719; 0.8174 0.3440 0.1811; 0.9332 0.3395 0.4301; 0.8157 0.3408 0.6807; 0.9325 0.3457 0.9282; 0.8837 0.6050 0.1285; 0.8661 0.6066 0.3753; 0.8831 0.6001 0.6196; 0.8741 0.6242 0.8706; 0.8357 0.8552 0.1745; 0.9366 0.8355 0.4388; 0.8206 0.8387 0.6883"}}, "notes_on_the_results": {"doubts": ["In LDA, the Pbcn phase relaxed to a structure nearer to the polar phase. It ended 0.08 Å rms from the pure polar phase, with 0 atoms over 0.7 Å from its sites, and 5% of the way to the antipolar phase."]}, "run_times": ["one phase's search with PET-MAD, and its r²SCAN+rVV10 relaxations in our DFT code, 10 runs (95 atoms): 579 to 2,219 s each on 8 vCPUs (AMD EPYC 9755, Intel Xeon).", "tighter r²SCAN+rVV10 relaxations of the phases in our DFT code, 5 runs (95 atoms): 64 to 96 s each on 8 vCPUs (AMD EPYC 9755).", "r²SCAN+rVV10 single points in our DFT code, with a search for lower electronic states and Bader charges (95 atoms): 2,208 s on 8 vCPUs (AMD EPYC 9755).", "the phases, bands and saddle relaxed again in r²SCAN, in our DFT code, with steps from PET-MAD (95 atoms): 2,076 s on 8 vCPUs (AMD EPYC 9755).", "tighter r²SCAN relaxations of the phases in our DFT code (95 atoms): 315 s on 8 vCPUs (AMD EPYC 9755).", "r²SCAN single points in our DFT code, with a search for lower electronic states (95 atoms): 1,179 s on 8 vCPUs (AMD EPYC 9755).", "the phases, bands and saddle relaxed again in PBEsol, in our DFT code, with steps from PET-MAD (95 atoms): 1,156 s on 8 vCPUs (AMD EPYC 9755).", "tighter PBEsol relaxations of the phases in our DFT code (95 atoms): 218 s on 8 vCPUs (AMD EPYC 9755).", "PBEsol single points in our DFT code, with a search for lower electronic states (95 atoms): 223 s on 8 vCPUs (AMD EPYC 9755).", "the phases, bands and saddle relaxed again in LDA, in our DFT code, with steps from PET-MAD (95 atoms): 2,677 s on 8 vCPUs (AMD EPYC 9755).", "tighter LDA relaxations of the phases in our DFT code (95 atoms): 160 s on 8 vCPUs (AMD EPYC 9755).", "LDA single points in our DFT code, with a search for lower electronic states (95 atoms): 227 s on 8 vCPUs (AMD EPYC 9755).", "HSE06 single points in our DFT code, with a search for lower electronic states, 2 runs (95 atoms): 77 to 81 s each on one H100.", "r²SCAN+rVV10 single points in our DFT code, with a search for lower electronic states (95 atoms): 227 s on 8 vCPUs (AMD EPYC 9755)."]}